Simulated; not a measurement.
{"formula": "LaRh2SnAs", "space_group": "P4/nmm", "property": "Mössbauer parameters", "of": {"nucleus": "119Sn"}, "method": {"name": "r²SCAN", "program": "dft", "known_error": "In our tests its isomer shifts missed 27 measured ones by 0.12 mm/s on average, and its splittings were typically a quarter off, and too large for tin(II)."}, "notes": ["The parameters are for atoms at rest. Velocities are for the γ ray of 23.87 keV. The splitting has the sign of eQVzz, for the excited level's tabulated quadrupole moment Q of −132 mb (Stone, IAEA, INDC(NDS)-0833, 2021).", "The isomer shift is against CaSnO₃ or SnO₂, from the density at the nucleus by a straight line that is fitted to the measured shifts of 27 sites. How well it ranks similar crystals hasn't been tested.", "Spin–orbit coupling is left out, which can move the gradients at and beside Sn. In our tests it moved some heavy elements' by next to nothing, and Bi's in Bi₂Se₃ by over half."], "values": {"sites": {"Sn": {"isomer_shift_mm_per_s": 1.69, "quadrupole_splitting_mm_per_s": 0.31, "Vzz_1e21_V_per_m2": -3.69, "asymmetry": 0, "Vzz_axis": "along c (towards a neighbouring Rh)"}}}, "structure": {"origin_choice": 2, "cell": {"a": 4.508, "c": 10.052}, "sites": [["La", "2c", 0.25, 0.25, 0.27], ["Rh", "2a", 0.75, 0.25, 0], ["Rh", "2c", 0.25, 0.25, 0.6002], ["Sn", "2c", 0.25, 0.25, 0.8647], ["As", "2b", 0.75, 0.25, 0.5]], "relaxed_in": "r²SCAN", "starting_structure": "a calculated one from the Open Quantum Materials Database"}, "ground_state": {"method": "r²SCAN", "program": "dft", "energy_above_hull_meV_per_atom": 36, "magnetic_order": "none"}, "notes_on_the_results": {"notes": ["By Löwdin's projections, Sn's valence shell holds 1.36 s and 2.81 p electrons, of which the p orbital along the axis of Vzz holds 0.96 electrons, and the two across it 0.92 each on average. These counts move charge from anions to cations, so they compare only between sites with like neighbours, and to about 0.03 electron. In our tests an imbalance of under 0.2 electron followed the gradient poorly. In a few test crystals an s electron was worth about +3.6 mm/s of shift, and a p electron −0.4."]}, "run_times": {"this_property": ["r²SCAN single point with electric field gradients, 2 runs (10 atoms): 12 s (968 k-points) and 27 s (1,960 k-points) on 16 vCPUs (AMD EPYC).", "r²SCAN single point (10 atoms, 432 k-points): 32 s on 4 vCPUs (AMD EPYC).", "Together these used 13 vCPU-minutes."]}}